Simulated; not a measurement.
{"formula": "Ca3BiN", "space_group": "Pm-3m", "property": "electronic permittivity and Born charges", "method": {"name": "HSE06 perturbation theory, with the ions held, on the structure from r²SCAN", "program": "dft", "known_error": "In our tests of HSE06 on 19 crystals without moments, the electronic permittivity was typically 2% from the measured one, and at worst 35% too low."}, "notes": ["The indices and the reflectance, at normal incidence, hold well below the gap and above the vibrations, and the polarisability is by Clausius and Mossotti's relation.", "Tensors have x along a and y in the plane of a and b, and a Born tensor is that of the atom at its site's listed position, with a row for each direction of the field.", "The structure's stability wasn't tested in HSE06.", "The remaining notes are on the crystal's structure and ground state.", "The ground state's two gaps alone don't show whether spin–orbit coupling has inverted the bands.", "Without spin–orbit coupling, the gap in r²SCAN of a compound of Pb, Bi or Po can be far wider than the real one, as it is in PbTe and Bi₂Te₃.", "With spin–orbit coupling a gap in r²SCAN is usually too narrow, unless the bands are inverted, so it needn't be nearer the real one than the gap without."], "caution": "Some of these results are doubtful; see the notes after them.", "values": {"electronic_permittivity": 9.14, "refractive_index": 3.02, "principal_refractive_indices": [3.023, 3.023, 3.023], "birefringence": 0.0, "reflectance_below_the_gap": 0.253, "electronic_polarisability_Å3_per_formula_unit": 20.3, "electronic_permittivity_tensor": [[9.14, 0, 0], [0, 9.14, 0], [0, 0, 9.14]], "born_charges_e": [{"site": "Ca", "mean": 2.38, "tensor": [[2.24, 0, 0], [0, 2.45, 0], [0, 0, 2.45]]}, {"site": "Bi", "mean": -2.96}, {"site": "N", "mean": -4.18}]}, "structure": {"cell": {"a": 4.885}, "sites": [["Ca", "3c", 0, 0.5, 0.5], ["Bi", "1a", 0, 0, 0], ["N", "1b", 0.5, 0.5, 0.5]], "relaxed_in": "r²SCAN", "starting_structure": "a measured one from the Crystallography Open Database"}, "ground_state": {"method": "r²SCAN", "program": "dft", "energy_above_hull_meV_per_atom": 0, "magnetic_order": "none"}, "notes_on_the_results": {"notes": ["Where the gap without exact exchange is narrow or closed, as it is here, HSE06's electronic permittivity can be far off.", "Spin–orbit coupling may invert the bands, and these values, which leave it out, could then be far off."]}, "run_times": {"this_property": ["HSE06 single point (5 atoms, 5×5×5 k-mesh): 13 s on 16 vCPUs (Intel Xeon).", "HSE06 DFPT permittivity and Born charges with their ground state (5 atoms, 5×5×5 k-mesh, 10×10×10 k-mesh for the field's response in a reduced basis, 3×3×3 k-mesh for the exact exchange in that response): 2.6 min on 16 vCPUs (AMD EPYC).", "Together these used 45 vCPU-minutes."]}}